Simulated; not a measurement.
{"fragment": "CHCHCHCHCHC", "formula": "C6H5", "face": "Pt(111)", "about": "Part of a network of reactions for the thermal atomic layer deposition of Pt on itself. The slab was cut from the crystal at rev-vdW-DF2's lattice (a = 3.954 Å), and is 6.8 Å thick, with its lowest 50% of atoms held. In rev-vdW-DF2's tests of this slab with Cl, CO and an adatom, a finer k-mesh than the energies' moved an energy of adsorption by up to 0.02 eV (1.5%), a wider cell (where the site was the same) by 0.03 eV (1.7%), and more held layers by 0.04 eV (2.7%), where the percentages are of those energies' mean size.", "method": "Plane-wave PAW DFT. rev-vdW-DF2 made the structures and vibrations, from starts that learned potentials proposed, and r²SCAN+rVV10, optB88-vdW and RPBE are single points on those structures. optB88-vdW is close kin to rev-vdW-DF2, so their agreement shows little, and RPBE has no dispersion, so it binds large fragments too weakly. A star marks what is adsorbed. Each fragment is alone in its cell on a clean face, where a film that grows is crowded and rough. Energies are electronic, with no zero-point energy unless they say so. The slab is Pt76, with its lowest 38 atoms held, in a cell of 1.29 nm² by 25 Å, with a dipole correction. Its k-mesh is 2×2 shifted for structures and 3×3 shifted for energies, which are extrapolated from a Gaussian smearing of 0.2 eV. Each energy had a search for lower electronic states. rev-vdW-DF2's also tested for a magnet, and the other methods have spin only where it found one. Free molecules and solids were relaxed in rev-vdW-DF2 too, in cells and meshes of their own, and each method has one cutoff for them and the slab. Atoms count as bonded within 1.22 times the sum of their covalent radii plus 0.1 Å, and hollows of different stacking aren't told apart. Wavenumbers are with the slab held still, so by the reduced mass the stretch of a bond to one of its atoms is too low, by up to about half where that atom is much the lighter.", "search": "The learned potential PET-MAD relaxed 112 starts, which were made by docking it at random sites. It then tried 96 changes to the lowest. Another learned potential relaxed 144 more starts. DFT relaxed 5 of the proposed structures.", "known_errors": ["Against 9 binding energies of H, O and small molecules on Ru, Rh and Ir, derived from measurements, the mean absolute error was 0.33 eV (29% of the mean size) in rev-vdW-DF2, 0.49 (43%) in r²SCAN+rVV10, 0.33 (29%) in optB88-vdW and 0.29 (25%) in RPBE. In rev-vdW-DF2, all of them were too strong. RPBE's error is mostly that of NH₃ and two alkanes, which it binds too weakly or not at all. In rev-vdW-DF2, 7 differences between them of over 0.2 eV (0.61 on average) were 25% off, and 100% had the right sign. So rev-vdW-DF2 missed our pass mark (0.2 eV and 25%, with differences under 50% off and 85% right in sign). Trends between faces are barely tested. No measured case had a halogen, a precursor or a large ligand, or was on Mo or a compound.", "A random 75 early fragments were searched again, about three times as hard and from another seed. In rev-vdW-DF2 that found a state over 0.1 eV lower (3% of a mean formation energy) in 6 of them, by at most 0.8 eV. The larger ones among them had had about 50 to 65 starts on PET-MAD, where later ones have 112."], "first_starts_that_became_something_else_on_PET-MAD": {"cyclo[CCHCHCHCHCH]*": 9, "CCHCHCHCHC* + H*": 2, "CHCHCHCHCCH*": 2, "cyclo[CH(C)CHCHCHCH]*": 1, "others": 3}, "formation_energy_eV": {"reaction": "6 CH4(g) → CHCHCHCHCHC* + 9.5 H2(g)", "rev-vdW-DF2": 5.69, "r²SCAN+rVV10": 6.01, "optB88-vdW": 5.92, "RPBE": 8.09, "range": "2.40 eV, 37% of their mean size (0.32 eV without RPBE)", "signs": "agree"}, "in_rev-vdW-DF2": {"bonded": "C to 3 Pt; C to 1 Pt (×4); C to 2 Pt", "bonds_to_the_slab_Å": {"C1–Pt(s)": [1.98, 1.98, 2.12], "C2–Pt(s)": [2.15], "C4–Pt(s)": [2.21], "C6–Pt(s)": [2.21], "C8–Pt(s)": [2.09], "C10–Pt(s)": [2.05, 2.08]}, "own_bonds_Å": {"C1–C2": 1.44, "C2–C4": 1.5, "C4–C6": 1.42, "C6–C8": 1.5, "C8–C10": 1.5}, "bader_charge_e": -0.18, "bader_charges_e": {"C1": -0.24, "C2": -0.03, "C4": -0.04, "C6": -0.04, "C8": -0.03, "C10": -0.15}, "work_function_eV": {"clean": 5.95, "with_it": 4.97}, "d_band_centre_of_the_bonded_atoms_when_clean_eV": -2.18, "largest_move_of_a_slab_atom_Å": 0.21, "wavenumbers_cm-1": "220 235 315 365 368 429 449 487 503 553 573 612 684 703 786 825 856 896 929 1003 1024 1094 1127 1194 1210 1273 1344 1401 2940 2950 3012 3019 3029", "poses_and_their_eV_above_it_on_the_structures_mesh": [["C to 3 Pt; C to 1 Pt (×4); C to 2 Pt", 0.0], ["C to 3 Pt; C to 1 Pt (×4); C to 2 Pt", 0.12], ["C to 3 Pt; C to 1 Pt (×4); C to 2 Pt", 0.14], ["C to 3 Pt; C to 1 Pt (×2); C to 2 Pt", 0.36], ["C to 3 Pt; C to 1 Pt (×2); C to 2 Pt", 0.6]], "structure_Å": "C1 0.00 0.00 1.14; C2 1.08 0.46 1.97; H3 1.55 -0.19 2.72; C4 1.13 1.95 2.17; H5 0.23 2.38 2.63; C6 2.27 2.80 2.15; H7 2.10 3.80 2.59; C8 3.72 2.47 1.93; H9 4.15 1.76 2.65; C10 4.54 3.68 1.61; H11 4.96 4.28 2.43; Pt(s) -0.65 -1.62 0.20; Pt(s) -1.10 1.23 0.05; Pt(s) 1.78 0.03 -0.01; Pt(s) 1.30 2.87 0.17; Pt(s) 3.91 1.64 0.02; Pt(s) 3.59 4.66 0.09; Pt(s) 6.03 3.40 0.19"}, "run_times": ["a search for a fragment's poses with the learned potential PET-MAD (87 atoms): 865 s on 16 vCPUs (Intel Xeon).", "relaxations with a learned potential, and not DFT (87 atoms): 24 s on one shared H100.", "rev-vdW-DF2 relaxation of a slab, 6 runs (76 to 87 atoms): 85 to 196 s each on 16 vCPUs (AMD EPYC, Intel Xeon).", "rev-vdW-DF2 single point on a slab, with a search for lower electronic states, 3 runs (76 to 87 atoms): 26 to 847 s each on 16 vCPUs (AMD EPYC).", "r²SCAN+rVV10 single point on a slab, with a search for lower electronic states, 2 runs (76 to 87 atoms): 201 to 411 s each on 16 vCPUs (AMD EPYC, Intel Xeon).", "optB88-vdW single point on a slab, with a search for lower electronic states, 2 runs (76 to 87 atoms): 106 to 285 s each on 16 vCPUs (AMD EPYC, Intel Xeon).", "RPBE single point on a slab, with a search for lower electronic states, 2 runs (76 to 87 atoms): 49 to 88 s each on 16 vCPUs (AMD EPYC, Intel Xeon).", "rev-vdW-DF2 force constants of an adsorbate by finite differences in the DFT code, 2 runs (87 atoms): 877 to 1,381 s each on 16 vCPUs (AMD EPYC, Intel Xeon)."]}